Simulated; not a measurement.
{"formula": "La3Ag2Ga3", "space_group": "Cmcm", "property": "Bader charges", "method": {"name": "r²SCAN, with Bader's analysis of the density", "program": "our DFT code", "known_error": "In our tests on over 100 crystals, our DFT code's and VASP's mean charges of an element differed by 0.01 e in the median, and by about 0.3 e at most, in perchlorates, where our DFT code's match a calculation with all the electrons."}, "notes": ["Sites are numbered by element in the order of the structure's list, and are given only where an element's atoms differ by 0.05 e or more.", "A Bader charge is not an oxidation state: in a salt it's usually smaller, and in an alloy it also counts how the atoms share the space.", "Our own script averages the atoms' charges, and gives any maximum of the density on a bond between two like atoms of a non-metal or metalloid to those atoms.", "Electrons between the atoms, as in an electride, count as an atom's unless the density has a maximum there."], "structure": {"cell": {"a": 4.685, "b": 10.855, "c": 15.665}, "sites": [["La", "4c", 0, 0.1175, 0.25], ["La", "8f", 0, 0.388, 0.1062], ["Ag", "8f", 0, 0.3113, 0.5998], ["Ga", "4c", 0, 0.8268, 0.25], ["Ga", "8f", 0, 0.1007, 0.0403]], "relaxed_in": "r²SCAN", "starting_structure": "a calculated one from the Alexandria database"}, "values": {"mean_charges_e": {"La": 1.39, "Ag": -0.85, "Ga": -0.82}, "charges_of_unlike_sites_e": {"La1": 1.32, "La2": 1.42, "Ga1": -1.23, "Ga2": -0.61}, "mean_basin_volumes_Å3": {"La": 24.7, "Ag": 24.8, "Ga": 25.1}}, "ground_state": {"method": "r²SCAN", "program": "our DFT code", "energy_above_hull_meV_per_atom": 37, "magnetic_order": "none"}, "run_times": {"this_property": ["Our DFT code, r²SCAN single point with Bader charges (16 atoms, 288 k-points): 50 s on 16 vCPUs (Intel Xeon)."]}}